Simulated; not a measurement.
{"reaction": "Hf(NMe2)3(NiPr2) → HfH(NMe2)3 + iPrN=CMe2", "what": "β-Hydride elimination from NiPr2 in (diisopropylamido)tris(dimethylamido)hafnium, in the gas", "ligands": {"NMe2": "dimethylamido", "NiPr2": "diisopropylamido"}, "about": "Each species is calculated as one uncharged molecule in vacuum, in its lowest form found, whatever its form in a real solid, liquid or vapour. Molecules are chosen to fill series, and some have never been made.", "series": ["β-Hydride elimination from NiPr2 in M(NMe2)3(NiPr2), in the gas", "β-Hydride elimination from X in Hf(NMe2)3X, in the gas", "β-Hydride elimination from NiPr2 in Hf(NiPr2)Z3, in the gas"], "method": {"program": "The DFT code, in Gaussian basis sets, with all electrons and scalar relativity (X2C).", "structures": "Shapes, conformers and spins were searched with the learned potential OrbMol-v2. The lowest few of each spin were then relaxed in PBE0-D3(BJ), which also gave the harmonic vibrations. That used x2c-TZVPPall on C and H, and the energies' basis on other atoms.", "energies": "Single points on those structures, each with a search for lower electronic states, in x2c-TZVPPall (quadruple zeta from K on) with added diffuse functions, and with no counterpoise correction. Open shells are unrestricted, and so is a singlet where that lowers it. Each species has the spin that is lowest in ωB97M-V, which is the main method. ωB97M(2) is a double hybrid.", "thermal_terms": "An ideal gas at 1 bar, of rigid rotors with PBE0-D3(BJ)'s unscaled harmonic vibrations. The entropy of modes under about 100 cm⁻¹ is damped by Grimme's formula. Only one conformer counts, so entropies and free energies of floppy molecules are rough. All the methods share these terms, and the spin–orbit shift.", "charges_and_bond_orders": "Intrinsic charges and spin populations come from the DFT code's own form of intrinsic atomic orbitals, and bond orders are Wiberg–Mayer indices in similar orbitals.", "spin_orbit_coupling": "Its shift is that of self-consistent two-component PBE0, in a triple-zeta basis with spin–orbit core potentials on heavy atoms. A light degenerate radical has its first-order lowering instead, and a free F, Cl or Br atom has its hydride's shift plus that lowering (an atom's from the DFT code's built-in PBE atom)."}, "check_against_measurements": "This kind of step is unchecked, as the check had no such case. On 16 measured enthalpies of reductive elimination (of H2, CH4, SiH4 or a halogen, mostly from groups 13 and 14), ωB97M-V is off by a mean of 11 kJ/mol (3.7%), and passes the marks that were set beforehand.", "check_of_the_search": "Of 139 random reactions that were searched again, with 2.5 times the effort and other random starts, 0 of 263 species and 2 of 32 saddles came out over 4 kJ/mol lower. The largest fall in a barrier was 41 kJ/mol (13%). The reaction enthalpies moved by a mean of 0.1 kJ/mol (0.04%). That leaves out 1 whose repeat hadn't ended.", "products_less_reactants": {"enthalpy_at_298_K_kJ_per_mol": {"ωB97M-V": 168.6, "PBE0-D3(BJ)": 173.2, "r²SCAN-D4": 164.3, "ωB97M(2)": 173.5}, "agreement": "The 4 values agree on its sign. They span 9 kJ/mol, or 5% of ωB97M-V's.", "its_parts_kJ_per_mol": {"ωB97M-V electronic energy": 186.8, "spin–orbit shift": 0.0, "PBE0-D3(BJ) zero-point energy": -19.1, "heating to 298 K": 0.9}, "PBE0-D3(BJ)_entropy_at_298_K_J_per_mol_K": 199, "ωB97M-V_Gibbs_energy_at_1_bar_kJ_per_mol": {"298 K": 109, "500 K": 67, "700 K": 25}, "D3(BJ)_dispersion's_part_of_PBE0's_value_kJ_per_mol": 37.4}, "barrier": {"path": "One step, in the reactant's spin, in which a hydrogen moves from the ligand's β carbon to the centre, through a four-membered ring. No other mechanism was searched, and one may be faster.", "search": "It's the lowest found in 48 tries with the learned potential OrbMol-v2, refined in PBE0-D3(BJ). It was followed downhill to both sides in PBE0-D3(BJ) too. ", "check_against_measurements": "This reaction counts as unchecked, as the check had too few cases like it. A check on 9 measured activation energies (of β-hydride elimination from alkyls of B, Al and Ga, and of the decay of SiH4, Si2H6 and GeH4) missed its marks, as only 5 gave a saddle in PBE0. With ωB97M-V added for such saddles, 9 of the same cases give one, and ωB97M-V is off by a mean of 10 kJ/mol (6.3%), and most on Si2H6, whose saddle lies under its products. Its changes between like molecules are 83% off, and too few are clear for a verdict.", "notes": ["In enthalpy the saddle lies below the separate products, so parting those takes more than this barrier."], "from_the_separate_reactants_to_the_saddle_without_tunnelling": {"enthalpy_at_298_K_kJ_per_mol": {"ωB97M-V": 151.0, "PBE0-D3(BJ)": 157.5, "r²SCAN-D4": 145.9, "ωB97M(2)": 153.1}, "agreement": "The 4 values agree on its sign. They span 12 kJ/mol, or 8% of ωB97M-V's.", "its_parts_kJ_per_mol": {"ωB97M-V electronic energy": 166.3, "spin–orbit shift": 0.2, "PBE0-D3(BJ) zero-point energy": -13.3, "heating to 298 K": -2.2}, "PBE0-D3(BJ)_entropy_at_298_K_J_per_mol_K": -20, "ωB97M-V_Gibbs_energy_at_1_bar_kJ_per_mol": {"298 K": 157, "500 K": 159, "700 K": 160}, "D3(BJ)_dispersion's_part_of_PBE0's_value_kJ_per_mol": -2.0}, "saddle_in_PBE0-D3(BJ)": {"imaginary_wavenumber_cm⁻¹": 132, "breaking": [{"bond": "C–H", "length_Å": 2.018, "order": 0.13}, {"bond": "Hf–N", "length_Å": 2.425, "order": 0.32}], "forming": [{"bond": "Hf–H", "length_Å": 1.94, "order": 0.58}], "moving_hydrogen's_intrinsic_charge_e": -0.34, "centre's_intrinsic_charge_e": 1.26, "atoms_Å": "Hf 0.000 0.000 0.000; C -0.845 -0.907 2.663; N -0.446 0.307 1.986; C -0.508 1.429 2.878; H -1.869 -0.841 3.061; H -0.182 -1.135 3.511; H -0.820 -1.766 1.985; H -0.185 2.336 2.368; H 0.138 1.284 3.758; H -1.528 1.590 3.263; C -1.766 -1.954 -1.570; N -1.718 -0.981 -0.510; C -3.029 -0.711 0.015; H -0.769 -2.158 -1.968; H -2.390 -1.616 -2.412; H -2.182 -2.912 -1.222; H -3.517 -1.628 0.380; H -2.976 -0.011 0.852; H -3.698 -0.277 -0.746; C 1.964 -1.793 -1.405; N 1.517 -1.347 -0.107; C 2.167 -2.059 0.961; H 1.768 -2.864 -1.561; H 1.461 -1.238 -2.203; H 3.044 -1.635 -1.536; H 1.977 -3.141 0.904; H 1.814 -1.708 1.932; H 3.258 -1.923 0.933; C 2.911 1.587 1.338; C 2.316 2.431 0.225; C 2.665 3.898 0.445; N 0.866 2.257 0.202; C 0.183 2.605 -0.844; C -1.312 2.658 -0.691; C 0.709 3.291 -2.066; H 2.470 1.860 2.298; H 2.731 0.526 1.168; H 3.990 1.744 1.393; H 2.750 2.097 -0.729; H 2.239 4.239 1.391; H 2.284 4.539 -0.348; H 3.748 4.025 0.492; H 0.086 0.810 -1.761; H -1.581 3.690 -0.439; H -1.666 2.044 0.143; H -1.825 2.375 -1.607; H 1.753 3.061 -2.262; H 0.114 3.005 -2.931; H 0.610 4.373 -1.932"}}, "rates": {"method": "Transition-state theory for this one path, with no tunnelling or recrossing. It's capped where the step or its reverse would outrun the collisions of hard spheres 5 Å across. It's the forward rate alone, in the high-pressure limit, so a small molecule at a reactor's pressure can be far slower, and a surface far faster. The rates aren't checked against measurements, and an error of 10 kJ/mol changes one 8-fold at 300 °C. The methods share their entropies, whose error can be tenfold too, and isn't in the spread.", "200 °C": {"log10_of_the_rate_per_s": {"ωB97M-V": -4.5, "PBE0-D3(BJ)": -5.2, "r²SCAN-D4": -4.0, "ωB97M(2)": -4.7}, "spread_across_methods_in_powers_of_ten": 1.3, "in_ωB97M-V": {"set_by": "the saddle", "ΔH_kJ_per_mol": 151, "log10_of_the_prefactor_of_exp(−ΔH/RT)_per_s": 12.1}}, "300 °C": {"log10_of_the_rate_per_s": {"ωB97M-V": -1.4, "PBE0-D3(BJ)": -2.0, "r²SCAN-D4": -1.0, "ωB97M(2)": -1.6}, "spread_across_methods_in_powers_of_ten": 1.1, "in_ωB97M-V": {"set_by": "the saddle", "ΔH_kJ_per_mol": 151, "log10_of_the_prefactor_of_exp(−ΔH/RT)_per_s": 12.3}}, "400 °C": {"log10_of_the_rate_per_s": {"ωB97M-V": 0.7, "PBE0-D3(BJ)": 0.2, "r²SCAN-D4": 1.1, "ωB97M(2)": 0.6}, "spread_across_methods_in_powers_of_ten": 0.9, "in_ωB97M-V": {"set_by": "the saddle", "ΔH_kJ_per_mol": 150, "log10_of_the_prefactor_of_exp(−ΔH/RT)_per_s": 12.4}}}, "species": [{"species": "Hf(NMe2)3(NiPr2)", "name": "(diisopropylamido)tris(dimethylamido)hafnium", "formula": "C12H32HfN4", "spin": "singlet", "starts_relaxed": {"by the learned potential": 48, "by DFT, until clearly higher": 2}, "in_PBE0-D3(BJ)": {"bonds_to_the_centre": [{"ligand": "NMe2", "count": 3, "distances_Å": {"Hf–N": 2.038}, "bond_order": 0.95, "relaxed_force_constant_N_per_m": 304, "ligand's_intrinsic_charge_e": -0.34}, {"ligand": "NiPr2", "count": 1, "distances_Å": {"Hf–N": 2.035}, "bond_order": 0.97, "relaxed_force_constant_N_per_m": 296, "ligand's_intrinsic_charge_e": -0.31}], "angles_degrees": {"N–Hf–N": [108, 109, 110, 113]}, "centre's_charge_e": {"intrinsic": 1.34, "Bader": 2.44}, "dipole_moment_D": 0.43, "highest_filled_level_eV": -5.59, "orbital_gap_eV": 5.32, "zero_point_energy_kJ_per_mol": 1149.8, "entropy_at_298_K_J_per_mol_K": 718, "strongest_harmonic_infrared_bands_[cm⁻¹,km/mol]": [[989, 321], [1214, 165], [2958, 406], [2964, 340], [2990, 235]], "atoms_Å": "Hf 0.000 0.000 0.000; C -0.882 0.162 2.915; N 0.146 -0.291 2.012; C 1.186 -1.011 2.700; H -0.486 0.854 3.672; H -1.351 -0.674 3.456; H -1.674 0.689 2.374; H 1.946 -1.365 2.000; H 0.792 -1.892 3.230; H 1.689 -0.383 3.450; C -2.805 0.725 -1.359; N -1.960 -0.105 -0.546; C -2.676 -1.237 -0.005; H -2.246 1.568 -1.767; H -3.651 1.134 -0.786; H -3.232 0.167 -2.206; H -3.070 -1.893 -0.796; H -2.024 -1.851 0.629; H -3.528 -0.927 0.618; C 0.501 -2.608 -1.641; N 1.052 -1.486 -0.927; C 2.492 -1.515 -0.917; H 0.804 -3.567 -1.195; H -0.591 -2.572 -1.641; H 0.829 -2.625 -2.691; H 2.881 -2.416 -0.417; H 2.900 -0.648 -0.389; H 2.913 -1.505 -1.934; C 2.789 2.179 1.007; C 1.573 2.781 0.315; C 0.650 3.441 1.332; N 0.860 1.784 -0.469; C 0.781 2.019 -1.907; C 0.042 3.306 -2.264; C 2.139 1.959 -2.600; H 2.475 1.393 1.698; H 3.474 1.743 0.278; H 3.334 2.933 1.582; H 1.936 3.566 -0.358; H 0.278 2.692 2.036; H -0.209 3.896 0.836; H 1.171 4.213 1.903; H 0.183 1.189 -2.328; H 0.609 4.183 -1.944; H -0.933 3.344 -1.778; H -0.103 3.385 -3.344; H 2.622 1.001 -2.411; H 2.033 2.088 -3.680; H 2.796 2.752 -2.236"}}, {"species": "HfH(NMe2)3", "name": "tris(dimethylamido)hydridohafnium", "formula": "C6H19HfN3", "spin": "singlet", "starts_relaxed": {"by the learned potential": 32, "by DFT, until clearly higher": 1}, "in_PBE0-D3(BJ)": {"bonds_to_the_centre": [{"ligand": "H", "count": 1, "distances_Å": {"Hf–H": 1.872}, "bond_order": 0.78, "relaxed_force_constant_N_per_m": 151, "ligand's_intrinsic_charge_e": -0.39}, {"ligand": "NMe2", "count": 3, "distances_Å": {"Hf–N": 2.015}, "bond_order": 1.02, "relaxed_force_constant_N_per_m": 317, "ligand's_intrinsic_charge_e": -0.29}], "angles_degrees": {"H–Hf–N": [107, 108], "N–Hf–N": [111, 112]}, "centre's_charge_e": {"intrinsic": 1.27, "Bader": 2.35}, "dipole_moment_D": 2.06, "highest_filled_level_eV": -6.21, "orbital_gap_eV": 5.93, "zero_point_energy_kJ_per_mol": 656.1, "entropy_at_298_K_J_per_mol_K": 531, "strongest_harmonic_infrared_bands_[cm⁻¹,km/mol]": [[561, 232], [981, 352], [1633, 328], [2972, 527], [3013, 228]], "atoms_Å": "Hf 0.000 0.000 0.000; H -0.229 1.854 0.106; C -0.241 -0.043 -2.903; N 0.678 -0.415 -1.851; C 1.890 -1.005 -2.351; H 0.199 0.689 -3.593; H -0.562 -0.912 -3.495; H -1.146 0.421 -2.488; H 2.434 -0.319 -3.015; H 2.555 -1.274 -1.528; H 1.687 -1.920 -2.926; C 2.643 0.070 1.224; N 1.340 -0.526 1.411; C 1.273 -1.369 2.574; H 3.426 -0.688 1.081; H 2.934 0.696 2.078; H 2.654 0.721 0.340; H 0.275 -1.800 2.680; H 1.499 -0.811 3.494; H 1.990 -2.200 2.515; C -2.663 -1.676 -0.461; N -1.797 -0.849 0.334; C -2.336 -0.572 1.646; H -3.644 -1.207 -0.619; H -2.843 -2.650 0.015; H -2.220 -1.865 -1.441; H -1.659 0.076 2.220; H -3.300 -0.049 1.592; H -2.484 -1.489 2.233"}}, {"species": "iPrN=CMe2", "name": "N-isopropyl-2-propanimine", "formula": "C6H13N", "smiles": "CC(C)=NC(C)C", "spin": "singlet"}], "run_times": ["search over shapes, conformers and spins, with the learned potential OrbMol-v2, 3 runs (20 to 49 atoms): 51 to 878 s each on 4 vCPUs (AMD EPYC).", "PBE0-D3(BJ) relaxations and vibrations, in the DFT code (49 atoms): 915 s on 32 vCPUs (AMD EPYC).", "single points in four functionals, with PBE0's charges and bond orders, in the DFT code, 2 runs (49 atoms): 352 to 371 s each on 32 vCPUs (AMD EPYC).", "PBE0-D3(BJ) relaxations and vibrations, in the DFT code (29 atoms): 204 s on 16 vCPUs (AMD EPYC).", "single points in four functionals, with PBE0's charges and bond orders, in the DFT code (29 atoms): 120 s on 16 vCPUs (AMD EPYC).", "PBE0-D3(BJ) relaxations and vibrations, in the DFT code (20 atoms): 37 s on 8 vCPUs (AMD EPYC).", "single points in four functionals, with PBE0's charges and bond orders, in the DFT code (20 atoms): 65 s on 8 vCPUs (AMD EPYC).", "PBE0 single points without and with spin–orbit coupling, in the DFT code, 2 runs (49 atoms): 64 to 66 s each on 16 vCPUs (AMD EPYC).", "PBE0 single points without and with spin–orbit coupling, in the DFT code (29 atoms): 20 s on 8 vCPUs (AMD EPYC).", "PBE0 single points without and with spin–orbit coupling, in the DFT code (20 atoms): 14 s on 4 vCPUs (AMD EPYC).", "search for the saddle point, with the learned potential OrbMol-v2 (49 atoms): 3,914 s on 4 vCPUs (AMD EPYC).", "PBE0-D3(BJ) saddle search and vibrations, in the DFT code (49 atoms): 1,188 s on 32 vCPUs (AMD EPYC)."]}